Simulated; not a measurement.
{"formula": "TlCuHfSe3", "space_group": "Cmcm", "property": "electric field gradients and quadrupole couplings", "method": {"name": "r²SCAN", "program": "dft", "known_error": "In our tests on 74 crystals, 83 quadrupole couplings of various elements lay typically 10% from the measured ones, and within 25% four times in five, though small ones can be far off."}, "notes": ["The gradients are for atoms at rest. Vzz is the tensor's principal value of largest size. A coupling is the size of eQVzz/h, for the isotope's tabulated quadrupole moment Q (Stone, IAEA, INDC(NDS)-0833, 2021). A site's number counts its element's sites in the structure's order.", "Spin–orbit coupling is left out, which can move the gradients at and beside Tl and Hf. In our tests it moved some heavy elements' by next to nothing, and Bi's in Bi₂Se₃ by over half.", "We haven't compared a gradient at Tl with measurement, so the known error doesn't cover it.", "The remaining notes are on the crystal's structure and ground state.", "r²SCAN puts Cu's and Ag's filled d levels too high, so such a compound's gap is typically 0.6 to 1.1 eV too narrow, and can close."], "structure": {"cell": {"a": 3.848, "b": 14.698, "c": 10.142}, "sites": [["Tl", "4c", 0, 0.2516, 0.25], ["Cu", "4c", 0, 0.5375, 0.25], ["Hf", "4a", 0, 0, 0], ["Se", "4c", 0, 0.9355, 0.25], ["Se", "8f", 0, 0.3758, 0.549]], "relaxed_in": "r²SCAN", "starting_structure": "a calculated one from the Materials Project"}, "values": {"sites": {"Tl": {"Vzz_1e21_V_per_m2": -4.08, "asymmetry": 0.13}, "Cu": {"Vzz_1e21_V_per_m2": 0.77, "asymmetry": 0.44, "Vzz_axis": "along c", "isotope": "63Cu", "quadrupole_coupling_size_MHz": 4.11, "highest_NQR_line_MHz": 2.12}, "Hf": {"Vzz_1e21_V_per_m2": 6.7, "asymmetry": 0.64, "isotope": "177Hf", "quadrupole_coupling_size_MHz": 546, "highest_NQR_line_MHz": 112}, "Se1": {"Vzz_1e21_V_per_m2": -1.92, "asymmetry": 0.12}, "Se2": {"Vzz_1e21_V_per_m2": 5.31, "asymmetry": 0.05}}}, "ground_state": {"method": "r²SCAN", "program": "dft", "energy_above_hull_meV_per_atom": 0, "magnetic_order": "none"}, "notes_on_the_results": {"notes": ["By Löwdin's projections, Cu's d orbitals hold 9.76 electrons, and dxy + dx²−y² − (dxz + dyz)/2 − dz² is +0.05, with z along the axis of Vzz. These counts move charge from anions to cations, so they compare only between sites with like neighbours, and to about 0.03 electron. A positive imbalance makes Vzz more positive, but uneven p orbitals, which aren't counted, often outweigh it."]}, "run_times": {"this_property": ["r²SCAN single point with electric field gradients (12 atoms, 144 k-points): 27 s on 4 vCPUs (AMD EPYC).", "r²SCAN single point (12 atoms, 144 k-points): 35 s on 4 vCPUs (AMD EPYC).", "Together these used 4.1 vCPU-minutes."]}}